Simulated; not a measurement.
{"fragment": "CH2C", "formula": "C2H2", "covered_by": "Al*, 16 in the cell, or 15.8 a nm²", "face": "RhAl(110)", "about": "Part of a network of reactions for the thermal atomic layer deposition of RhAl on itself. The slab was cut from the crystal at rev-vdW-DF2's lattice (a = 2.990 Å), and is 6.4 Å thick, with its lowest 50% of atoms held and Al and Rh outermost. In rev-vdW-DF2 it had the lowest surface energy of 8 endings of 5 low-index faces that aren't polar, each in its smallest cell, at chemical potentials midway between those of the film's equilibria with its two neighbouring solids. In rev-vdW-DF2's tests of this slab with Cl, CO and an adatom, a finer k-mesh than the energies' moved an energy of adsorption by up to 0.04 eV (2.3%), a wider cell (where the site was the same) by 0.009 eV (0.5%), and more held layers by 0.06 eV (3.7%), where the percentages are of those energies' mean size.", "method": "Plane-wave PAW DFT in our DFT code. rev-vdW-DF2 made the structures and vibrations, from starts that learned potentials proposed, and r²SCAN+rVV10, optB88-vdW and RPBE are single points on those structures. optB88-vdW is close kin to rev-vdW-DF2, so their agreement shows little. RPBE has no dispersion, so it binds large fragments too weakly, to the slab and to each other. A star marks what is adsorbed. Energies are electronic, with no zero-point energy unless they say so. PET-MAD ran with D3 dispersion. The slab is Al32Rh32, with its lowest 32 atoms held, in a cell of 1.01 nm² by 25 Å, with a dipole correction. Its k-mesh is 2×2 shifted for structures and 3×3 for energies, which are extrapolated from a Gaussian smearing of 0.2 eV. Each energy had a search for lower electronic states. rev-vdW-DF2's also tested for a magnet, and the other methods have spin only where it found one. In a bond or a structure the slab's atoms are marked (s) and the layer's (l), and z is from the slab's highest atom under the layer alone. Atoms count as bonded within 1.22 times the sum of their covalent radii plus 0.1 Å, and hollows of different stacking aren't told apart. Wavenumbers are with the slab held still, so by the reduced mass the stretch of a bond to one of its atoms is too low, by up to about half where that atom is much the lighter. The layer is held still too, so the stretch of a heavy atom's bond to one of its light atoms can be several times too low. The layer serves as the surface. Its atoms stay near their places in the lowest arrangement found in which all touch the slab, and none of the slab's moves by over about 1.8 Å. Each energy is taken against that layer alone. Whatever the equation names is added to the whole layer. Whether such a layer would form, or last at a process's temperature, isn't tested here.", "the_layer_alone_in_rev-vdW-DF2": {"copies_by_their_bonds": {"Al to 1 Al and 1 Rh": 4, "Al to 1 Al and 2 Rh": 4, "Al to 2 Al and 1 Rh": 4, "Al to 2 Al": 2, "Al to 2 Al and 2 Rh": 2}, "contacts_of_bonding_length_between_copies": {"Al–Al": 48}}, "known_errors": ["Against 9 binding energies of H, O and small molecules on Ru, Rh and Ir, derived from measurements, the mean absolute error was 0.33 eV (29% of the mean size) in rev-vdW-DF2, 0.49 (43%) in r²SCAN+rVV10, 0.33 (29%) in optB88-vdW and 0.29 (25%) in RPBE. In rev-vdW-DF2, all of them were too strong. RPBE's error is mostly that of NH₃ and two alkanes, which it binds too weakly or not at all. In rev-vdW-DF2, 7 differences between them of over 0.2 eV (0.61 on average) were 25% off, and 100% had the right sign. So rev-vdW-DF2 missed our pass mark (0.2 eV and 25%, with differences under 50% off and 85% right in sign). Trends between faces are barely tested. No measured case had a halogen, a precursor or a large ligand, or was on Mo or a compound.", "That check is of clean faces. Among spectators only two values were checked, water's binding among O on Ru and CO's barrier to burning among O on Rh (with 0.44 of a layer, against the measured 0.5), and the mean absolute error was 0.18 eV (20% of the mean size) in rev-vdW-DF2, 0.33 (37%) in r²SCAN+rVV10, 0.18 (21%) in optB88-vdW and 0.27 (30%) in RPBE. These are too few for a pass.", "A lower arrangement may exist. A fragment that is no step's reactant has seldom had such a start.", "Of 161 random states and tops on covered faces, a search twice as long from another seed found one lower by over 0.1 eV for 29 (18%), by 1.12 eV at most, and only a higher one for 25. It found one for 1 of the 2 that had none.", "In 14 random cases with no spin in the narrower cells, VASP's r²SCAN+rVV10 gave the saddles' heights over their two ends within 0.008 eV of this program's on average (1.0% of their mean size), and 0.04 eV at worst."], "search": "The learned potential PET-MAD relaxed 40 starts, and then 16 changes to the lowest. Another learned potential relaxed the lowest again, with more starts. DFT relaxed 2 of the proposed structures.", "reaction": "2 CH4(g) → CH2C* + 3 H2(g)", "its_energy_eV": {"covered": {"rev-vdW-DF2": 2.16, "r²SCAN+rVV10": 2.45, "optB88-vdW": 2.01, "RPBE": 2.89, "range": "0.88 eV, 37% of their mean size (0.44 eV without RPBE)", "signs": "agree"}, "clean": {"rev-vdW-DF2": 2.64, "r²SCAN+rVV10": 2.91, "optB88-vdW": 2.64, "RPBE": 3.36}}, "rise_from_the_clean_face_eV": {"rev-vdW-DF2": -0.48, "r²SCAN+rVV10": -0.47, "optB88-vdW": -0.64, "RPBE": -0.47, "range": "0.17 eV, 33% of their mean size (0.17 eV without RPBE)", "signs": "agree"}, "in_rev-vdW-DF2": {"bonded": "C to 4 Al; C to 1 Al", "bonded_on_the_clean_face": "C to 1 Al and 2 Rh; C to 1 Rh", "bonds_to_the_slab_Å": {"C1–Al(l)": [2.01, 2.04, 2.05, 2.16], "C2–Al(l)": [1.98]}, "own_bonds_Å": {"C1–C2": 1.54, "C2–H3": 1.1, "C2–H4": 1.1}, "bader_charge_e": "not given, as its basins were doubtful", "work_function_eV": {"the_layer_alone": 4.21, "with_it": 4.19}, "structure_Å": "C1 0.00 0.00 3.12; C2 0.25 0.49 4.56; H3 -0.64 0.84 5.11; H4 0.85 -0.19 5.17; Al(l) 1.20 1.78 3.40; Al(l) -1.43 1.03 2.08; Al(l) 1.53 -0.60 1.91; Al(l) -0.83 -1.71 2.44"}, "doubts": ["Some of these results are doubtful; see the notes after them."], "notes_on_the_results": {"doubts": ["CH2C* moves distant atoms of the slab or the layer by up to 0.52 Å, so its energy may include a change of the face itself."]}, "run_times": ["a search for a fragment's layers with the learned potential PET-MAD (84 atoms): 952 s on 16 vCPUs (AMD EPYC).", "anneals by molecular dynamics, and relaxations with a learned potential, and not DFT (80 atoms): 127 s on one shared H100.", "relaxations with a learned potential, and not DFT, 2 runs (80 to 84 atoms): 1 to 14 s each on one shared H100.", "rev-vdW-DF2 relaxation of a slab in our DFT code, 5 runs (80 to 84 atoms): 39 to 199 s each on 16 vCPUs (AMD EPYC, Intel Xeon).", "rev-vdW-DF2 single point on a slab in our DFT code, with a search for lower electronic states, 4 runs (80 to 84 atoms): 18 to 249 s each on 16 vCPUs (AMD EPYC).", "a search for a fragment's poses with the learned potential PET-MAD (84 atoms): 255 s on 16 vCPUs (AMD EPYC).", "r²SCAN+rVV10 single point on a slab in our DFT code, with a search for lower electronic states, 2 runs (80 to 84 atoms): 91 to 208 s each on 16 vCPUs (AMD EPYC, Intel Xeon).", "optB88-vdW single point on a slab in our DFT code, with a search for lower electronic states, 2 runs (80 to 84 atoms): 45 to 121 s each on 16 vCPUs (Intel Xeon).", "RPBE single point on a slab in our DFT code, with a search for lower electronic states, 2 runs (80 to 84 atoms): 58 to 141 s each on 16 vCPUs (Intel Xeon).", "rev-vdW-DF2 force constants of an adsorbate by finite differences in our DFT code (84 atoms): 328 s on 16 vCPUs (AMD EPYC)."]}